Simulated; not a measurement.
{"formula": "Ru2SbAs3", "space_group": "Pm", "property": "Mössbauer parameters", "of": {"nucleus": "121Sb"}, "method": {"name": "r²SCAN", "program": "dft", "known_error": "In our tests its isomer shifts missed 16 measured ones by 0.5 mm/s on average, and its quadrupole couplings missed 83 measured ones of various elements, three of them Sb's, by 10% in the median."}, "notes": ["The parameters are for atoms at rest. Velocities are for the γ ray of 37.13 keV. The coupling is eQVzz, for the ground level's tabulated quadrupole moment Q of −543 mb (Stone, IAEA, INDC(NDS)-0833, 2021).", "The isomer shift is against InSb, from the density at the nucleus by a straight line that is fitted to the measured shifts of 16 sites. In our tests that line put InSb itself at +0.47 mm/s, and not at zero. How well it ranks similar crystals hasn't been tested.", "Spin–orbit coupling is left out, which can move the gradients at and beside Sb. In our tests it moved some heavy elements' by next to nothing, and Bi's in Bi₂Se₃ by over half."], "caution": "The crystal's structure or ground state is in some doubt; see the notes after the results.", "structure": {"cell": {"a": 5.574, "b": 3.062, "c": 6.343, "beta": 91.31}, "sites": [["Ru", "1a", 0, 0, 0], ["Ru", "1b", 0.4808, 0.5, 0.5174], ["Sb", "1a", 0.8241, 0, 0.3741], ["As", "1a", 0.1773, 0, 0.6515], ["As", "1b", 0.3205, 0.5, 0.1421], ["As", "1b", 0.6666, 0.5, 0.8766]], "relaxed_in": "r²SCAN", "starting_structure": "a calculated one from the Open Quantum Materials Database"}, "values": {"sites": {"Sb": {"isomer_shift_mm_per_s": -0.01, "quadrupole_coupling_mm_per_s": 12.07, "Vzz_1e21_V_per_m2": -27.5, "asymmetry": 0.76, "Vzz_axis": "at 15° to its shortest bond (to Ru)"}}}, "ground_state": {"method": "r²SCAN", "program": "dft", "energy_above_hull_meV_per_atom": 41, "magnetic_order": "none"}, "notes_on_the_results": {"notes": ["By Löwdin's projections, Sb's valence shell holds 1.59 s and 3.15 p electrons, of which the p orbital along the axis of Vzz holds 1.21 electrons, and the two across it 0.97 each on average. These counts move charge from anions to cations, so they compare only between sites with like neighbours, and to about 0.03 electron. In our tests such counts followed large changes of a gradient, but not always those of about 10%. In a few test crystals an s electron was worth about −19 mm/s of shift, and a p electron +1.", "The remaining notes are on the crystal's structure and ground state.", "In r²SCAN, a gap as narrow as this crystal's is often half the real one, or less."]}, "run_times": {"this_property": ["r²SCAN single point with electric field gradients (6 atoms, 336 k-points): 16 s on 4 vCPUs (AMD EPYC).", "r²SCAN single point (6 atoms, 336 k-points): 23 s on 4 vCPUs (AMD EPYC).", "Together these used 2.6 vCPU-minutes."]}}